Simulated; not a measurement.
{"property": "how strain changes a hop's barrier", "host": "hexagonal La2O3", "formula": "La2O3", "defect": "Mg on a site of La paired with a vacancy of La", "symbol": "Mg_La–v_La", "method": "Plane-wave PAW DFT, in a supercell of 120 sites with one k-point away from Γ, Gaussian smearing of 0.01 eV and no symmetry, at 0 K and without vibrations, dispersion or spin–orbit coupling. The starts are the lowest form and the highest saddle of the lowest path for long-range travel that a search with elastic bands had found in r²SCAN, without strain and with an older build. That path keeps the vacancy within 5.6 Å of the guest. r²SCAN relaxed the atoms to 0.005 eV/Å without strain, and to 0.01 at each strain of the series. The saddle, to twice those forces, came from a minimum-mode search that tested its curvature and order once but not its ends, and was mostly followed by relaxations across that mode and our own Newton steps along it. HSE06, PBEsol and DD-r²SCAN each moved the atoms again, without strain. Each method has its own lattice and elastic constants, and its cutoff's middle is 570 eV in r²SCAN, 510 eV in HSE06, 510 eV in PBEsol and 570 eV in DD-r²SCAN. DD-r²SCAN is a dielectric-dependent global hybrid on r²SCAN, whose 22.5% of exact exchange is the inverse of r²SCAN's optical permittivity. Each relaxed cell was searched for lower electronic states. A strained one starts from the unstrained structure and magnetic order, so another form may come lower under strain. Dipoles come from the stress less the perfect supercell's, averaged over the defect's own symmetry. Charged formation energies have Kumagai and Oba's correction, with r²SCAN's static permittivity and its slope in the strain. Their dipoles take the band edge's own slope, in place of the program's estimated offset. A barrier is a plain difference of energies.", "known_error": "This kind missed its check against measurements. The main methods missed five measured migration volumes, all small, by 93% of their mean size on average. Only one was in a host with a gap, germanium, where r²SCAN has the right sign but over twice the size. No saddle's anisotropy was checked. A migration volume can depend on the supercell's size, mostly in oxides and Ge. In r²SCAN a larger supercell changed 13 of 77 migration volumes by over 10% and 0.5 Å³, with a median of 19% among those. Ten of them were among the 32 in oxides, and two among the five in Ge.", "definitions": "Strain and stress are positive in tension. The conventional cell's a lies along x and its b in the plane of x and y, and tensors are listed as xx, yy, zz, yz, xz and xy. The elastic dipole is minus the formation energy's slope in the strain, with the atoms' chemical potentials fixed. The relaxation volume is that energy's slope in the pressure, where 1 Å³ is 6.24 meV/GPa. It's the crystal's change of volume at a fixed number of sites. An atom's listed neighbours are only its nearest, and may leave out bonds that are over about a tenth longer. So these volumes and the series leave out the new site that a vacancy's atom may take elsewhere, which its formation volume and enthalpy would include. A charged defect's values depend on where its electrons go, and have the Fermi level tied to the valence band's top unless they name the conduction band. Where a strain splits either edge, dipoles and slopes take its mean. In this host two valleys of the valence band's top are nearly level, so its slope is a blend of theirs. The barrier is the saddle's energy over the lowest form's, which needn't lie beside it, and leaves out the defect's formation. The migration dipole is the saddle's less the mean over the lowest form's orientations, and a positive migration volume means that pressure raises the barrier. Under biaxial strain the crystal is a film on the named plane with a free face, and under uniaxial stress a bar along the named direction with free sides, both by linear elasticity. Slopes are for the printed orientation under each equivalent plane or direction. The series takes at each sign the one that lowers the energy most, as if the defect could turn, and does so for the form and the saddle separately, so it gives the easiest copy of this hop, which needn't be enough for long-range travel. The barrier's slopes hold only while a strain splits the lowest form's orientations by less than kT.", "notes": ["The guest and the vacancy have formal charges of one sign, so the pair may not stay together.", "Another form lay within 0.15 eV of the lowest, and could fall below it under strain.", "Another path's top lay within 0.15 eV of this saddle, and could come lower under strain.", "This charge needn't be the stable one at a given Fermi level.", "Without strain, one such path runs only within one plane, or any equivalent one, and the search found none as low that spreads further.", "In r²SCAN the correction for the charge's images gives +7 Å³ of the relaxation volume of the lowest form, which is less sure for that.", "HSE06 has no value for the saddle, since an atom moved 0.36 Å from r²SCAN's structure.", "In r²SCAN the correction for the charge's images gives +7 Å³ of the relaxation volume of the saddle, which is less sure for that.", "The series has no value for the saddle at a volume change of +1.5%, a biaxial strain of -2% and a biaxial strain of -1%, since the search left this saddle."], "host_crystal": {"space_group": "P-3m1", "a_b_c_Å": {"r²SCAN": [3.935, 3.935, 6.127], "HSE06": [3.919, 3.919, 6.139], "PBEsol": [3.906, 3.906, 6.041], "DD-r²SCAN": [3.923, 3.923, 6.111]}, "volume_per_atom_Å3": {"r²SCAN": 16.43, "HSE06": 16.33, "PBEsol": 15.97, "DD-r²SCAN": 16.29}, "bulk_modulus_GPa": {"r²SCAN": 116, "HSE06": 117, "PBEsol": 117, "DD-r²SCAN": 121}, "elastic_constants_in_r²SCAN_GPa": {"C11": 212, "C12": 127, "C13": 85, "C14": 31, "C24": -31, "C33": 134, "C44": 64, "C56": 31, "C66": 43}, "band_gap_eV": {"r²SCAN": 4.23, "HSE06": 5.28, "PBEsol": 3.77, "DD-r²SCAN": 6.05}, "gap_under_pressure_meV_per_GPa": {"r²SCAN": 1.8, "HSE06": 5.2, "PBEsol": 2.1, "DD-r²SCAN": 3.0}}, "lowest_form": {"charge": -4, "net_spin_μB": 0, "structure_in_r²SCAN": {"point_group_within_0.1_Å": "m", "in_words": "One Mg has 4 O at 2.00 to 2.06 Å, and lies 0.70 Å from a site of La, which in the perfect crystal has 7 neighbours at a mean 2.53 Å. A site of La, which in the perfect crystal has 7 neighbours at a mean 2.53 Å, is empty, with 1 O at 2.34 Å, 2 O at 2.50 Å and 4 O at 3.06 to 3.15 Å from its middle. The host's other largest moves are O by 0.74 Å, O by 0.39 Å, O by 0.39 Å and O by 0.35 Å.", "nearest_atoms_Å": ["Mg 0.00 -1.08 -1.21", "O 0.00 -1.22 0.78", "O 0.00 0.80 -1.93", "O -1.75 -2.16 -1.28", "O 1.75 -2.16 -1.28", "O -2.07 2.27 0.48", "O 2.07 2.27 0.48", "O 0.00 3.68 2.83", "O 2.26 -0.16 2.87", "O -2.26 -0.16 2.87", "O -2.31 -0.06 -3.60", "O 2.31 -0.06 -3.60"]}, "Bader_charges_and_volumes_in_r²SCAN": "Mg +1.74 e and 5.8 Å³; the perfect host's La +2.09 e and 18.8 Å³; the perfect host's O -1.39 e and 14.8 Å³", "elastic_dipole_eV": {"r²SCAN": [6.1, 2.9, 0.3, 1.8, 0.0, 0.0], "HSE06": [6.0, 2.5, 4.6, 1.7, 0.0, 0.0], "PBEsol": [2.4, -0.2, 4.3, 1.8, 0.0, 0.0], "DD-r²SCAN": [4.4, 0.9, 2.6, 1.9, 0.0, 0.0]}, "relaxation_volume_Å3": {"r²SCAN": 2.5, "HSE06": 6.1, "PBEsol": 4.3, "DD-r²SCAN": 3.5}, "relaxation_volume_with_the_Fermi_level_at_the_conduction_band_Å3": {"r²SCAN": 1.4, "HSE06": 2.7, "PBEsol": 3.0, "DD-r²SCAN": 1.5}}, "saddle": {"charge": -4, "net_spin_μB": 0, "structure_in_r²SCAN": {"point_group_within_0.1_Å": "1", "in_words": "One Mg has 4 O at 1.99 to 2.04 Å, and lies 0.38 Å from a site of La, which in the perfect crystal has 7 neighbours at a mean 2.53 Å. One O has 1 Mg at 2.02 Å, 1 La at 2.27 Å and 2 La at 2.45 to 2.53 Å, and lies 1.02 Å from a site of O, which in the perfect crystal has 4 neighbours at a mean 2.39 Å. One La lies between the sites, with 2 O at 2.27 to 2.29 Å, 4 O at 2.63 to 2.75 Å and 1 Mg at 3.23 Å. A site of La, which in the perfect crystal has 7 neighbours at a mean 2.53 Å, is empty, with 1 O at 2.04 Å, 2 O at 2.21 to 2.32 Å, 3 O at 2.99 to 3.14 Å and 1 O at 3.40 Å from its middle. A site of La, which in the perfect crystal has 7 neighbours at a mean 2.53 Å, is empty, with 2 O at 2.15 to 2.19 Å, 1 O at 2.60 Å, 3 O at 2.95 to 3.11 Å and 1 O at 3.46 Å from its middle. The host's other largest moves are O by 1.01 Å, O by 0.55 Å, O by 0.50 Å and O by 0.50 Å.", "nearest_atoms_Å": ["Mg 0.58 -2.12 -0.57", "O 0.66 -0.20 -1.21", "La -0.41 0.74 0.56", "O 2.33 -3.06 -0.39", "O 0.41 -1.66 1.38", "O -1.18 -3.12 -0.38", "O -2.93 0.23 0.05", "O -1.23 3.31 0.02", "O 2.18 1.35 1.17", "O -1.43 1.35 2.51", "La 0.49 0.15 -3.62", "La 2.64 1.38 -1.13", "O 2.99 -0.96 -2.64", "O -3.60 2.61 -2.48", "O 0.74 2.70 -2.53", "O 2.81 -1.02 3.70", "O -1.73 -1.17 -2.74", "O 0.82 2.89 3.79", "O -1.58 -1.29 3.88"]}, "Bader_charges_and_volumes_in_r²SCAN": "Mg +1.74 e and 5.6 Å³; O -1.45 e and 16.1 Å³; La +2.10 e and 21.2 Å³", "elastic_dipole_eV": {"r²SCAN": [5.1, 0.6, 6.4, 4.7, -4.8, -0.2], "PBEsol": [1.6, -3.4, 10.6, 4.3, -5.1, -0.1], "DD-r²SCAN": [3.1, -1.7, 9.2, 5.0, -5.2, -0.1]}, "relaxation_volume_Å3": {"r²SCAN": 7.1, "PBEsol": 9.0, "DD-r²SCAN": 8.1}, "relaxation_volume_with_the_Fermi_level_at_the_conduction_band_Å3": {"r²SCAN": 5.9, "PBEsol": 7.6, "DD-r²SCAN": 6.1}}, "hop": {"largest_moves_between_its_ends": "La by (-2.0, 1.1, -3.0) Å, O by (-0.1, 0.0, -0.9) Å and O by (-0.2, 0.1, -0.8) Å", "barrier_eV": {"r²SCAN": 1.45, "PBEsol": 1.52, "DD-r²SCAN": 1.53}, "migration_dipole_eV": {"r²SCAN": [0.7, -3.8, 6.2, 4.7, -4.8, -0.2], "PBEsol": [0.6, -4.3, 6.4, 4.3, -5.1, -0.1], "DD-r²SCAN": [0.5, -4.3, 6.7, 5.0, -5.2, -0.1]}, "migration_volume_Å3": {"r²SCAN": 4.7, "PBEsol": 4.8, "DD-r²SCAN": 4.8}, "slopes_of_the_barrier": {"meV_per_%_of_biaxial_strain": {"(0 0 1)": {"r²SCAN": 110, "PBEsol": 120, "DD-r²SCAN": 122}}, "meV_per_%_of_strain_under_uniaxial_stress": {"[1 0 0]": {"r²SCAN": 22, "PBEsol": 16, "DD-r²SCAN": 25}, "[1 1 0]": {"r²SCAN": -10, "PBEsol": -4, "DD-r²SCAN": -11}, "[0 1 0]": {"r²SCAN": 51, "PBEsol": 59, "DD-r²SCAN": 57}}}, "classical_rates_with_an_assumed_prefactor_of_1e13_per_s": {"at_400_°C": {"log10_of_hops_per_s": {"r²SCAN": 2.1, "PBEsol": 1.7, "DD-r²SCAN": 1.5}, "factor_at_1_GPa_of_pressure": {"r²SCAN": 0.6, "PBEsol": 0.6, "DD-r²SCAN": 0.6}, "range_of_the_methods_in_decades": 0.6}}}, "agreement_of_the_methods": "Each of the defect's volumes and slopes has 3 to 4 methods. Of the 9 that aren't close to zero, they agree on every sign, and their range is a median 23% of the largest size.", "series_in_r²SCAN": {"hydrostatic_pressure": {"volume_change_%": [-1.5, 0.0, 1.5], "pressure_GPa": [1.79, 0.0, -1.68], "lowest_form": {"mean_distance_from_Mg_to_its_4_nearest_O_Å": [2.023, 2.031, 2.039], "mean_distance_from_an_empty_site_of_La_to_its_neighbours_Å": [2.781, 2.811, 2.841]}, "saddle": {"mean_distance_from_Mg_to_its_4_nearest_O_Å": [2.012, 2.017, null], "mean_distance_from_an_empty_site_of_La_to_its_neighbours_less_any_that_has_left_its_site_Å": [2.74, 2.762, null]}, "barrier_eV": [1.502, 1.455, null]}, "biaxial_strain_on_(0 0 1)": {"strain_%": [-2.0, -1.0, 0.0, 1.0, 2.0], "stress_GPa": [-5.02, -2.41, 0.0, 2.2, 4.2], "volume_change_per_unit_strain": 0.73, "lowest_form": {"mean_distance_from_Mg_to_its_4_nearest_O_Å": [1.997, 2.014, 2.031, 2.048, 2.065], "mean_distance_from_an_empty_site_of_La_to_its_neighbours_Å": [2.775, 2.792, 2.811, 2.83, 2.847]}, "saddle": {"mean_distance_from_Mg_to_its_4_nearest_O_Å": [null, null, 2.017, 2.03, 2.043], "mean_distance_from_an_empty_site_of_La_to_its_neighbours_less_any_that_has_left_its_site_Å": [null, null, 2.762, 2.779, 2.8]}, "barrier_eV": [null, null, 1.455, 1.547, 1.591]}, "uniaxial_stress_along_[1 0 0]_unless_another_is_named": {"strain_%": [-1.0, 0.0, 1.0], "stress_GPa": [-0.89, 0.0, 0.87], "volume_change_per_unit_strain": 0.14, "lowest_form": {"direction": ["[1 1 0]", null, "[1 0 0]"], "mean_distance_from_Mg_to_its_4_nearest_O_Å": [2.027, 2.031, 2.033], "mean_distance_from_an_empty_site_of_La_to_its_neighbours_Å": [2.808, 2.811, 2.816]}, "saddle": {"direction": ["[0 1 0]", null, "[1 1 0]"], "mean_distance_from_Mg_to_its_4_nearest_O_Å": [2.02, 2.017, 2.021], "mean_distance_from_an_empty_site_of_La_to_its_neighbours_less_any_that_has_left_its_site_Å": [2.764, 2.762, 2.769]}, "barrier_eV": [1.404, 1.455, 1.45]}}, "run_times": ["r²SCAN relaxation and search for lower states of the perfect supercell, in the DFT code (120 atoms): 177 s on 8 vCPUs (AMD EPYC).", "r²SCAN relaxation and search for lower states, in the DFT code (119 atoms): 299 s on 8 vCPUs (Intel Xeon).", "r²SCAN relaxations and searches for lower states under strain of the perfect supercell, in the DFT code, 5 runs (120 atoms): 315 to 698 s each on 8 vCPUs (AMD EPYC).", "r²SCAN relaxations and searches for lower states under strain, in the DFT code (119 atoms): 2,140 s on 8 vCPUs (Intel Xeon).", "r²SCAN saddle search and search for lower states, in the DFT code (119 atoms): 1,133 s on 8 vCPUs (Intel Xeon).", "r²SCAN saddle searches and searches for lower states under strain, in the DFT code (119 atoms): 4,727 s on 8 vCPUs (Intel Xeon).", "HSE06 relaxation and search for lower states of the perfect supercell, in the DFT code (120 atoms): 48 s on one H200.", "HSE06 relaxation and search for lower states, in the DFT code (119 atoms): 32 s on one H100.", "HSE06 saddle search and search for lower states, in the DFT code (119 atoms): 82 s on one H100.", "PBEsol relaxation and search for lower states of the perfect supercell, in the DFT code (120 atoms): 154 s on 8 vCPUs (AMD EPYC).", "PBEsol relaxation and search for lower states, in the DFT code (119 atoms): 215 s on 8 vCPUs (Intel Xeon).", "PBEsol saddle search and search for lower states, in the DFT code (119 atoms): 190 s on 8 vCPUs (Intel Xeon).", "DD-r²SCAN relaxation and search for lower states of the perfect supercell, in the DFT code (120 atoms): 39 s on one H200.", "DD-r²SCAN relaxation and search for lower states, in the DFT code (119 atoms): 40 s on one H100.", "DD-r²SCAN saddle search and search for lower states, in the DFT code (119 atoms): 42 s on one H100."]}